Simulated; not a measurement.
{"formula": "K3ScSi2O7", "space_group": "P6_3/mmc", "property": "lattice thermal conductivity", "of": {"temperature_K": 600}, "method": {"name": "the phonons' Boltzmann equation with three-phonon, four-phonon and isotope scattering, and wave-like tunnelling between branches, on forces from r²SCAN", "program": "The DFT code, phono3py 4.13 and FourPhonon 1.3, with our own scripts for the force constants", "known_error": "In our tests near 300 K, some in PBEsol, crystals that were too anharmonic for this method or had imaginary modes came out at 0.3 to 4 times the measured value."}, "notes": ["An element's sites are numbered in the order in which the structure lists them.", "Wavevectors q are in the reciprocal axes of the conventional cell.", "The remaining notes are on the crystal's structure and ground state.", "The gap in r²SCAN is typically 20 to 30% too narrow, by our tests."], "caution": "Some of these results are doubtful; see the notes after them.", "values": {"conductivity_W_per_m_K": null}, "structure": {"cell": {"a": 5.617, "c": 13.713}, "sites": [["K", "2b", 0, 0, 0.25], ["K", "4f", "1/3", "2/3", 0.5914], ["Sc", "2a", 0, 0, 0], ["Si", "4f", "1/3", "2/3", 0.1292], ["O", "2c", "1/3", "2/3", 0.25], ["O", "12k", 0.175, 0.35, 0.0922]], "relaxed_in": "r²SCAN", "starting_structure": "a measured one from the Crystallography Open Database"}, "ground_state": {"method": "r²SCAN", "program": "dft", "energy_above_hull_meV_per_atom": 0, "magnetic_order": "none"}, "notes_on_the_results": {"notes": ["The conductivity isn't settled, since the calculation gives its phonons a mean width of 9.9% of their frequencies, which is too wide for the method, whose limit is 8%. That width may be the method's error, since the crystal has stiff bonds, with phonons up to 1091 cm⁻¹, and where such bonds swing, as in a molecular ion, this method can overstate four-phonon scattering. Without four-phonon scattering, whose calculated rates are unsure once they are so high, the mean width would be 4.3%. The fitted force constants give no imaginary phonon.", "The solution itself came to 1.56 W/(m K), as a mean over directions. That and the figures below may be far off, and count as no values. In our tests, crystals that were too anharmonic mostly came out at 0.4 to 0.9 times their measured conductivities, but CuI at 4 times. The force constants were fitted to the forces in 46 randomly displaced supercells, with Born charges found by perturbation theory with r²SCAN.", "By direction, the solution came to 1.54 W/(m K) in the plane of a and b, and 1.59 along c.", "The heat capacity is 2.60 MJ/(m³ K). In displacements as large as classical thermal motion's, the cubic forces are 22% of the harmonic ones. The strongest bonds set that figure, which says little of a loosely held atom. Over all the modes, most of which carry little heat, the phonons' widths are on average 9.9% of their frequencies, and would be 4.3% without four-phonon scattering. Four-phonon collisions make 32% of the scattering of those that carry the heat.", "Half of the heat is carried by phonons below 121 cm⁻¹, and nine tenths below 405, in a spectrum that reaches 1091 and whose widest gap runs from 644 to 861. Half is carried by free paths of over 1.3 nm, in modes that hold 4.2% of the heat capacity. Half is carried by phonons that are faster than 3.0 km/s, and half by those that live longer than 0.48 ps. These medians follow whichever modes still carry the heat, so more scattering can raise them.", "By frequency, in steps of 100 cm⁻¹ from zero, the shares of the heat are 43, 20, 17, 9, 5 and 3%, with 3% above 600. By branch, counted from the lowest at each wavevector, the first 6 carry 4, 5, 8, 3, 14 and 4%, and the other 72 together 61%.", "These are the 8 modes with the largest shares of the heat on this mesh of 243 wavevectors, each with its number of equivalent wavevectors, its frequency, speed and lifetime, and their joint share: branch 5 at q = (1/9, 0, 0), ×6, 62 cm⁻¹, 7.7 km/s, 3.6 ps, 11.5%; branch 3 at q = (1/9, 0, 1/3), ×12, 54 cm⁻¹, 4.5 km/s, 1.9 ps, 3.9%; branch 7 at q = (1/9, 1/9, 0), ×6, 99 cm⁻¹, 4.9 km/s, 1.7 ps, 1.8%; branch 1 at q = (0, 0, 1/3), ×2, 32 cm⁻¹, 3.7 km/s, 5.6 ps, 1.8%; branch 2 at q = (0, 0, 1/3), ×2, 32 cm⁻¹, 3.7 km/s, 5.6 ps, 1.8%; branch 3 at q = (1/9, 0, 0), ×6, 37 cm⁻¹, 4.0 km/s, 1.9 ps, 1.7%; branch 2 at q = (1/9, 1/9, 0), ×6, 51 cm⁻¹, 3.8 km/s, 2.7 ps, 1.6%; branch 6 at q = (1/9, 0, 1/3), ×12, 79 cm⁻¹, 4.4 km/s, 0.94 ps, 1.3%. The modes nearest Γ also stand for the longer waves that the mesh misses, so their shares, and those of the lowest frequencies, depend on the mesh. The four-phonon rates are sampled at random, so the lifetime and share of a mode that is scattered mostly that way can be far off.", "It would be 46% higher without four-phonon scattering, the same with one isotope of each element, and the same by relaxation times, which treat every collision as resisting the flow. Tunnelling between modes gives 44% of it, or 0.68 W/(m K), which is left out of the shares of the heat above. Our own correction for the longest sound waves, which phono3py's mesh samples poorly, gives 5% of the conductivity. In grains of 100 nm, whose walls scatter every phonon, it is 1.51 W/(m K), or 97% as much. That includes 0.68 W/(m K) of tunnelling, which was calculated again with the walls' scattering added to the modes' widths. Of the heat in those grains, tunnelling aside, half is carried below 130 cm⁻¹ and nine tenths below 407, and the lowest three branches carry 17%. With tunnelling, the conductivity within such a grain is 1.49 W/(m K) along a, 1.49 along b and 1.55 along c. Tunnelling isn't calculated again for the mean values without four-phonon scattering and with one isotope of each element, but is held at 0.68 W/(m K).", "By the fitted force constants, the lowest optical mode at Γ is 27 cm⁻¹, with 56% of its kinetic energy on O (42% on O2 and 13% on O1) and 42% on K (35% on K1); and the lowest mode of the waves that double the cell, at A, is 46 cm⁻¹, moving the atoms mostly perpendicular to c, with 42% of its kinetic energy on K (26% on K2 and 16% on K1), 30% on O (29% on O2), 14% on Si and 14% on Sc. Under 40 cm⁻¹ the fit can be off by tens of cm⁻¹, and can hide a weak instability. A mode can be low because its atoms are heavy, so these shares needn't show which atom is held most loosely.", "At 600 K its phonons are strongly damped. Heat then also shifts their frequencies, which is left out, and can change the value by a third or more. The widths and the four-phonon share may be too high, and the conductivity too low, since the crystal has stiff bonds, with phonons up to 1091 cm⁻¹, and where such bonds swing, as in a molecular ion, this method can overstate four-phonon scattering.", "In its harmonic spectrum, by frozen waves, a mode at Γ or on the zone's boundary is too soft, beside the calculation's noise, to be sure of its frequency or that it's real."]}, "run_times": {"this_property": ["Drawing of randomly displaced supercells: 2 s on 4 vCPUs (AMD EPYC).", "r²SCAN single point, 50 runs: from 7 s (78 atoms, 3 k-points) to 29 s (130 atoms, 6 k-points) on 16 vCPUs (AMD EPYC), summing to 12 min.", "r²SCAN DFPT permittivity and Born charges with their ground state (26 atoms, 32 k-points, further k-points of its own for the field's response): 21 s on 16 vCPUs (AMD EPYC).", "phono3py and FourPhonon, phonon Boltzmann transport with three-phonon scattering and randomly sampled four-phonon processes, after a fit of force constants to given forces (26 atoms, 243 three-phonon q-points): 2.9 min on 16 vCPUs (Intel Xeon).", "Together these used 4.2 vCPU-hours."]}}